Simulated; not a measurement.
{"formula": "W4Ni2C", "space_group": "Fd-3m", "property": "shifts of the vibrations at Γ with pressure", "method": {"name": "harmonic modes at Γ, from force constants by perturbation theory in r²SCAN, in cells with 2% less and more volume, with the shape and atoms relaxed", "program": "The DFT code, with our own scripts for the modes and their slopes", "known_error": "In our only test on a metal, Sb, the slope was nearly twice the measured one, while in 14 insulators without moments, half of 62 measured slopes, all under 10 cm⁻¹ per GPa, were met within 0.4."}, "notes": ["A Grüneisen parameter is −d ln ν/d ln V, and a slope is that times the frequency over the bulk modulus, both at zero pressure and 0 K.", "In our tests, two codes' Grüneisen parameters differed by up to 0.15 for lines above 170 cm⁻¹, and mostly by up to 0.4 for those from 90 to 150, and none under 90 was compared. For a line near 90 cm⁻¹ that pressure softens fast, they were −5.9 and −4.4.", "In our tests on 20 non-magnetic metals in r²SCAN, 1.5 times the k-points along each axis changed the highest line's Grüneisen parameter by 3% or less in 18, and by 10 and 14% in the other two.", "The k-points can move a metal's low modes far: in our tests a denser mesh raised one by half in one metal, and made a large imaginary one real in another.", "The values leave out spin–orbit coupling."], "caution": "Some of these results are doubtful; see the notes after them.", "values": {"highest_mode_slope_cm-1_per_GPa": 3.6, "highest_mode_gruneisen_parameter": 1.67, "least_gruneisen_parameter_of_modes_from_50_cm-1": 1.17, "modes": [{"frequency_cm-1": 93, "symmetry": "T1u", "allowed_in": "infrared", "gruneisen_parameter": 2.9, "slope_cm-1_per_GPa": 0.8, "kinetic_energy_and_motion": "W 92%"}, {"frequency_cm-1": 98, "symmetry": "Eu", "allowed_in": "neither Raman nor infrared", "gruneisen_parameter": 1.4, "slope_cm-1_per_GPa": 0.4, "kinetic_energy_and_motion": "W 99%"}, {"frequency_cm-1": 103, "symmetry": "A2u", "allowed_in": "neither Raman nor infrared", "gruneisen_parameter": 3.1, "slope_cm-1_per_GPa": 1.0, "kinetic_energy_and_motion": "W 99%"}, {"frequency_cm-1": 111, "symmetry": "T2g", "allowed_in": "Raman", "gruneisen_parameter": 3.1, "slope_cm-1_per_GPa": 1.0, "kinetic_energy_and_motion": "W 88%"}, {"frequency_cm-1": 113, "symmetry": "T2u", "allowed_in": "neither Raman nor infrared", "gruneisen_parameter": 2.0, "slope_cm-1_per_GPa": 0.7, "kinetic_energy_and_motion": "W 87%"}, {"frequency_cm-1": 121, "symmetry": "Eg", "allowed_in": "Raman", "gruneisen_parameter": 1.8, "slope_cm-1_per_GPa": 0.7, "kinetic_energy_and_motion": "W 98%"}, {"frequency_cm-1": 122, "symmetry": "T1u", "allowed_in": "infrared", "gruneisen_parameter": 1.3, "slope_cm-1_per_GPa": 0.5, "kinetic_energy_and_motion": "W 88%"}, {"frequency_cm-1": 126, "symmetry": "T2u", "allowed_in": "neither Raman nor infrared", "gruneisen_parameter": 2.1, "slope_cm-1_per_GPa": 0.8, "kinetic_energy_and_motion": "W 91%"}, {"frequency_cm-1": 127, "symmetry": "Eu", "allowed_in": "neither Raman nor infrared", "gruneisen_parameter": 2.0, "slope_cm-1_per_GPa": 0.8, "kinetic_energy_and_motion": "W 83%, Ni 17%"}, {"frequency_cm-1": 128, "symmetry": "T2g", "allowed_in": "Raman", "gruneisen_parameter": 1.7, "slope_cm-1_per_GPa": 0.7, "kinetic_energy_and_motion": "W 91%"}, {"frequency_cm-1": 128, "symmetry": "T1u", "allowed_in": "infrared", "gruneisen_parameter": 1.2, "slope_cm-1_per_GPa": 0.5, "kinetic_energy_and_motion": "W 76%, Ni 23%"}, {"frequency_cm-1": 132, "symmetry": "T1g", "allowed_in": "neither Raman nor infrared", "gruneisen_parameter": 1.7, "slope_cm-1_per_GPa": 0.7, "kinetic_energy_and_motion": "W 96%"}, {"frequency_cm-1": 150, "symmetry": "T1g", "allowed_in": "neither Raman nor infrared", "gruneisen_parameter": 2.8, "slope_cm-1_per_GPa": 1.3, "kinetic_energy_and_motion": "W 97%"}, {"frequency_cm-1": 150, "symmetry": "A1g", "allowed_in": "Raman", "gruneisen_parameter": 2.3, "slope_cm-1_per_GPa": 1.1, "kinetic_energy_and_motion": "W 98%"}, {"frequency_cm-1": 167, "symmetry": "T2u", "allowed_in": "neither Raman nor infrared", "gruneisen_parameter": 1.5, "slope_cm-1_per_GPa": 0.7, "kinetic_energy_and_motion": "W 94%"}, {"frequency_cm-1": 170, "symmetry": "T1u", "allowed_in": "infrared", "gruneisen_parameter": 2.23, "slope_cm-1_per_GPa": 1.1, "kinetic_energy_and_motion": "W 99%"}, {"frequency_cm-1": 189, "symmetry": "A2u", "allowed_in": "neither Raman nor infrared", "gruneisen_parameter": 1.17, "slope_cm-1_per_GPa": 0.7, "kinetic_energy_and_motion": "W 60%, Ni 40%"}, {"frequency_cm-1": 198, "symmetry": "T2g", "allowed_in": "Raman", "gruneisen_parameter": 2.22, "slope_cm-1_per_GPa": 1.3, "kinetic_energy_and_motion": "W 94%"}, {"frequency_cm-1": 211, "symmetry": "T1u", "allowed_in": "infrared", "gruneisen_parameter": 2.03, "slope_cm-1_per_GPa": 1.3, "kinetic_energy_and_motion": "Ni 79%, W 21%"}, {"frequency_cm-1": 211, "symmetry": "T2g", "allowed_in": "Raman", "gruneisen_parameter": 2.11, "slope_cm-1_per_GPa": 1.4, "kinetic_energy_and_motion": "Ni 76%, W 24%"}, {"frequency_cm-1": 242, "symmetry": "T1g", "allowed_in": "neither Raman nor infrared", "gruneisen_parameter": 1.99, "slope_cm-1_per_GPa": 1.5, "kinetic_energy_and_motion": "Ni 93%"}, {"frequency_cm-1": 243, "symmetry": "T2u", "allowed_in": "neither Raman nor infrared", "gruneisen_parameter": 2.25, "slope_cm-1_per_GPa": 1.7, "kinetic_energy_and_motion": "Ni 78%, W 22%"}, {"frequency_cm-1": 249, "symmetry": "A1g", "allowed_in": "Raman", "gruneisen_parameter": 1.85, "slope_cm-1_per_GPa": 1.4, "kinetic_energy_and_motion": "Ni 98%"}, {"frequency_cm-1": 256, "symmetry": "Eg", "allowed_in": "Raman", "gruneisen_parameter": 1.93, "slope_cm-1_per_GPa": 1.5, "kinetic_energy_and_motion": "Ni 98%"}, {"frequency_cm-1": 257, "symmetry": "Eu", "allowed_in": "neither Raman nor infrared", "gruneisen_parameter": 2.21, "slope_cm-1_per_GPa": 1.7, "kinetic_energy_and_motion": "Ni 83%, W 17%"}, {"frequency_cm-1": 262, "symmetry": "A2u", "allowed_in": "neither Raman nor infrared", "gruneisen_parameter": 1.96, "slope_cm-1_per_GPa": 1.6, "kinetic_energy_and_motion": "Ni 60%, W 40%"}, {"frequency_cm-1": 268, "symmetry": "T2g", "allowed_in": "Raman", "gruneisen_parameter": 1.84, "slope_cm-1_per_GPa": 1.5, "kinetic_energy_and_motion": "Ni 97%"}, {"frequency_cm-1": 289, "symmetry": "T1u", "allowed_in": "infrared", "gruneisen_parameter": 2.01, "slope_cm-1_per_GPa": 1.8, "kinetic_energy_and_motion": "Ni 67%, W 33%"}, {"frequency_cm-1": 634, "symmetry": "T2u", "allowed_in": "neither Raman nor infrared", "gruneisen_parameter": 1.9, "slope_cm-1_per_GPa": 3.7, "kinetic_energy_and_motion": "C 95%; stretches W–C"}, {"frequency_cm-1": 642, "symmetry": "T1u", "allowed_in": "infrared", "gruneisen_parameter": 1.81, "slope_cm-1_per_GPa": 3.5, "kinetic_energy_and_motion": "C 94%; stretches W–C"}, {"frequency_cm-1": 683, "symmetry": "A2u", "allowed_in": "neither Raman nor infrared", "gruneisen_parameter": 1.55, "slope_cm-1_per_GPa": 3.2, "kinetic_energy_and_motion": "C 99%; stretches W–C"}, {"frequency_cm-1": 693, "symmetry": "T1u", "allowed_in": "infrared", "gruneisen_parameter": 1.64, "slope_cm-1_per_GPa": 3.5, "kinetic_energy_and_motion": "C 99%; stretches W–C"}, {"frequency_cm-1": 704, "symmetry": "Eu", "allowed_in": "neither Raman nor infrared", "gruneisen_parameter": 1.67, "slope_cm-1_per_GPa": 3.6, "kinetic_energy_and_motion": "C 99%; stretches W–C"}], "bulk_modulus_GPa": 328}, "structure": {"origin_choice": 2, "cell": {"a": 11.246}, "sites": [["W", "16c", 0, 0, 0], ["W", "48f", 0.4339, 0.125, 0.125], ["Ni", "32e", 0.208, 0.208, 0.208], ["C", "16d", 0.5, 0.5, 0.5]], "relaxed_in": "r²SCAN", "starting_structure": "a calculated one from the Materials Project"}, "ground_state": {"method": "r²SCAN", "program": "dft", "energy_above_hull_meV_per_atom": 2, "magnetic_order": "none"}, "notes_on_the_results": {"notes": ["If it's really a metal, free electrons largely hide the infrared lines.", "A separate calculation of its harmonic spectrum, by frozen waves, found no imaginary mode at its own wavevectors."]}, "run_times": {"this_property": ["r²SCAN relaxation in a fixed cell, 3 runs (28 atoms, 7×7×7 k-mesh, 3 steps): 19 to 22 s each on 16 vCPUs (AMD EPYC), summing to 62 s.", "r²SCAN DFPT Γ-point phonons with their ground state, 2 runs (28 atoms, 7×7×7 k-mesh): 2.9 to 3.6 h each on 16 vCPUs (AMD EPYC).", "r²SCAN DFPT Γ-point phonons with their ground state (28 atoms, 7×7×7 k-mesh): 59 min on 32 vCPUs (AMD EPYC).", "Together these used 136 vCPU-hours."]}}